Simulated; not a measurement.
{"formula": "Ti6Fe5Ir", "space_group": "Cmmm", "property": "magnetic ground state among collinear orders", "method": {"name": "r²SCAN", "program": "dft", "known_error": "On metals of V to Ni other than oxides and halides in our tests, it told rightly whether a magnet has a net moment or is an antiferromagnet in 82 of 96, made strong magnets' net moments 14% too large on average, and gave moments to 13 of 22 that have no magnetic order. Its competing phases and elements may have used any of our builds. Put on one zero, their energies agreed within 0.13 meV per atom in nine of ten, but about one magnetic run in fifty ended in another state."}, "notes": ["The moments are spins alone, and a site's is that within a sphere whose radius is about 0.4 of its atom's shortest bond.", "A label such as Ti1 counts that element's sites, in the structure's order.", "The values with spin–orbit coupling rest on a further run, with no atom moved and the spins started along c. All the others leave it out.", "The polarisation is averaged over about 0.1 eV.", "Moments that are too large can reverse the polarisation's sign, as they do in iron.", "r²SCAN puts the magnetic metals Cr, Fe and Co too low in energy beside many of their compounds, so one that has been made can seem unstable, most of all where that element is among its competing phases.", "In our tests r²SCAN made most magnetic metals' net moments too large, a few by over half. A weak moment can be several times too large, and even a large one may not be real."], "caution": "Some of these results are doubtful; see the notes after them.", "structure": {"cell": {"a": 4.239, "b": 12.7, "c": 5.993}, "sites": [["Ti", "4k", 0, 0, 0.2418], ["Ti", "8n", 0, 0.3299, 0.247], ["Fe", "2b", 0.5, 0, 0], ["Fe", "4i", 0, 0.1662, 0], ["Fe", "4j", 0, 0.1665, 0.5], ["Ir", "2c", 0.5, 0, 0.5]], "relaxed_in": "r²SCAN", "starting_structure": "a calculated one from the Alexandria database"}, "values": {"magnetic_order": "ferrimagnetic", "kind_of_order_is_decided_in_this_method": true, "net_moment_μB_per_formula_unit": 1.32, "magnetisation_T": 0.095, "site_moments_μB": {"Ti1": -0.57, "Ti2": -0.62, "Fe1": 1.4, "Fe2": 1.33, "Fe3": 1.41, "Ir": 0.11}, "spin_polarisation_at_fermi_level_percent": 32, "with_spin_orbit": {"sizes_of_spin_moments_μB": {"Ti": 0.62, "Fe": {"from": 1.39, "to": 1.51}}, "net_spin_moment_μB_per_formula_unit": 1.51}, "without_it_on_the_same_k_points": {"sizes_of_spin_moments_μB": {"Ti": 0.63, "Fe": {"from": 1.4, "to": 1.52}}, "net_spin_moment_μB_per_formula_unit": 1.49}, "list_of_orders": [{"order": "the ground state's order (spins opposed in all of the Fe2–Ti2 pairs at 2.55 Å and all of the Fe2–Ti1 pairs at 2.56 Å)", "energy_meV_per_magnetic_atom": 0}, {"order": "spins opposed in none of the Fe2–Ti2 pairs at 2.55 Å and all of the Fe2–Ti1 pairs at 2.56 Å (0.2 μB on Ti and 0.8 to 1.1 μB on Fe)", "energy_meV_per_magnetic_atom": 48}, {"order": "no moments", "energy_meV_per_magnetic_atom": 66}]}, "ground_state": {"method": "r²SCAN", "program": "dft", "energy_above_hull_meV_per_atom": 4}, "notes_on_the_results": {"notes": ["By their coarse meshes of k-points, the list's energies can be several meV off.", "This is the lowest state found from 93 collinear starts. The list's distances and energies, per Fe, are from rougher runs with fewer k-points, on the structure relaxed from parallel spins. Some spins of a parallel start turned over by themselves, so there is no relaxed parallel state to compare with."]}}